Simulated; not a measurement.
{"formula": "Li2Sr2Nb4O13", "space_group": "I4/mmm", "property": "orbital make-up of the electronic states", "method": {"name": "r²SCAN, with Löwdin's projections of the states", "program": "our DFT code", "known_error": "In our tests on 61 crystals, our DFT code and VASP agreed within 0.05 eV on a centre and 1 point on a share nine times in ten, but another choice of orbitals often changes a share by 10 to 60% of itself, and typically moves a centre by 0.1 eV, or by 0.3 for an early metal's d and 0.7 for a metal's p."}, "notes": ["Our DFT code projects the states on free atoms' orbitals, made orthogonal by Löwdin's method, and our own script averages over energy, so counts and shares are approximate.", "A shell's centre is the mean energy of the middle 80% of its filled states, over all its element's atoms, and its marks are the means around their 10% and 90% points. Its count includes its share of the bonds, so a formally empty shell has one too.", "What a shell has below the lowest energy that is counted, as in the 2s bands of N, O and F, is left out, so its count can be short.", "Energies are from the valence-band top, and states are counted down to −12 eV. A shell may have gaps between its marks, so its centre is a mean and needn't be a level. Weight in a distant band can pull a mark far out, and the centre too.", "The shares of the highest filled and the lowest empty state are means over any states that are degenerate with them. Those within 0.3 eV can differ, since a flatter band nearby can outweigh that state.", "The rest of the states lies in shells that aren't named, such as most elements' outer s, or in no orbital, as between the atoms. Most metals' empty p shells aren't projected on, so their neighbours' counts and shares take in part of that weight.", "The empty d shell of Sr is projected on for the shares, and not for the counts.", "The d shell of Sr is wide enough to take in part of the neighbours' states, so its weight in the filled states can be too high.", "The remaining notes are on the crystal's structure and ground state.", "The gap in r²SCAN is typically 20 to 30% too narrow, by our tests."], "structure": {"cell": {"a": 3.947, "c": 34.02}, "sites": [["Li", "4d", 0, 0.5, 0.25], ["Sr", "4e", 0, 0, 0.3831], ["Nb", "4e", 0, 0, 0.0562], ["Nb", "4e", 0, 0, 0.1789], ["O", "2a", 0, 0, 0], ["O", "4e", 0, 0, 0.117], ["O", "4e", 0, 0, 0.2338], ["O", "8g", 0, 0.5, 0.0626], ["O", "8g", 0, 0.5, 0.1732]], "relaxed_in": "r²SCAN", "starting_structure": "a calculated one from the Materials Project"}, "values": {"filled_shells": {"Nb 4d": {"electrons_per_atom": 2.5, "centre_eV": -3.88, "lower_mark_eV": -5.2, "upper_mark_eV": -2.3}, "O 2p": {"electrons_per_atom": 5.0, "centre_eV": -2.34, "lower_mark_eV": -4.6, "upper_mark_eV": -0.7}}, "shares_within_0.3_eV_of_the_valence_band_top_percent": {"O 2p": 98, "Sr 4d": 1, "the rest": 1}, "shares_within_0.3_eV_of_the_conduction_band_bottom_percent": {"Nb 4d": 95, "O 2p": 4, "Sr 4d": 1, "the rest": 1}, "shares_of_the_highest_filled_state_percent": {"O 2p": 99, "the rest": 1}, "shares_of_the_lowest_empty_state_percent": {"Nb 4d": 98, "Sr 4d": 2}}, "ground_state": {"method": "r²SCAN", "program": "our DFT code", "energy_above_hull_meV_per_atom": 24, "magnetic_order": "none"}, "run_times": {"this_property": ["Our DFT code, r²SCAN single point with density of states, 2 runs (21 atoms, 7×7×7 k-mesh, 14×14×14 k-mesh for the density of states): 56 to 94 s each on 16 vCPUs (Intel Xeon).", "Of these, the runs added for the analysis of the shells (methods run: r²SCAN) used 15 vCPU-minutes.", "Of these, the runs added for the analysis of the band edges (methods run: r²SCAN) used 25 vCPU-minutes.", "A calculation may also rest on runs that weren't added for it."]}}